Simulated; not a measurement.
{"formula": "BaBiO(AsO4)", "space_group": "P-1", "property": "dielectric response", "method": {"name": "r²SCAN perturbation theory, at 0 K", "program": "dft", "known_error": "In our tests of r²SCAN on salts of Pb or Bi, without spin–orbit coupling, the static permittivity was typically 17% from the measured one and up to 68% (12 crystals), and no electronic permittivity under 10 was compared with a measurement."}, "notes": ["The indices and the reflectance, at normal incidence, hold well below the gap and above the vibrations, and the polarisability is by Clausius and Mossotti's relation. A single permittivity is a mean over directions, and the single index and the reflectance follow from the mean electronic permittivity. The principal indices are listed lowest first, and the birefringence is their spread.", "Tensors have x along a and y in the plane of a and b, and a Born tensor is that of the atom at its site's listed position, with a row for each direction of the field. An element's sites are numbered in the structure's order.", "The listed frequencies are harmonic, at Γ and transverse, with each degenerate set given once. Stability away from Γ wasn't calculated.", "The remaining notes are on the crystal's structure and ground state.", "With spin–orbit coupling a gap in r²SCAN is usually too narrow, so it needn't be nearer the real one than the gap without."], "values": {"static_permittivity": 12.6, "electronic_permittivity": 3.57, "ionic_permittivity": 9.07, "refractive_index": 1.89, "principal_refractive_indices": [1.804, 1.912, 1.95], "birefringence": 0.146, "reflectance_below_the_gap": 0.095, "electronic_polarisability_Å3_per_formula_unit": 15.2, "static_permittivity_tensor": [[11.2, -2.8, 2.8], [-2.8, 14.2, 0.9], [2.8, 0.9, 12.5]], "electronic_permittivity_tensor": [[3.44, -0.14, 0.22], [-0.14, 3.65, 0.01], [0.22, 0.01, 3.63]], "born_charges_e": [{"site": "Ba", "mean": 2.71, "tensor": [[3.07, 0.06, -0.15], [0.11, 2.52, -0.01], [-0.18, -0.01, 2.55]]}, {"site": "Bi", "mean": 3.83, "tensor": [[3.31, -0.78, 0.82], [-0.73, 4.27, 0.45], [1.06, 0.02, 3.9]]}, {"site": "As", "mean": 3.62, "tensor": [[3.16, 0.03, 0.76], [-0.19, 3.82, -0.61], [0.2, 0.37, 3.89]]}, {"site": "O1", "mean": -1.77, "tensor": [[-2.04, 0.14, 0.34], [0.19, -1.39, 0.25], [0.33, 0.04, -1.87]]}, {"site": "O2", "mean": -2.02, "tensor": [[-1.86, -0.35, -0.58], [-0.3, -1.43, -0.26], [-0.77, -0.39, -2.75]]}, {"site": "O3", "mean": -2.11, "tensor": [[-2.17, 0, -0.5], [-0.17, -1.29, -0.01], [-0.18, 0.3, -2.87]]}, {"site": "O4", "mean": -2.12, "tensor": [[-1.44, 0.13, -0.22], [-0.02, -3.55, -0.21], [-0.12, -0.61, -1.36]]}, {"site": "O5", "mean": -2.15, "tensor": [[-2.04, 0.78, -0.47], [1.11, -2.94, 0.41], [-0.34, 0.28, -1.48]]}], "infrared_active_frequencies_cm-1": [71, 89, 107, 118, 122, 144, 162, 194, 206, 264, 308, 343, 373, 379, 394, 417, 527, 719, 799, 808, 839], "permittivity_that_each_adds": [0.52, 0.45, 0.1, 0.8, 1.92, 1.98, 0.19, 0.52, 0.04, 0.44, 0.53, 0.19, 0.35, 0.16, 0.07, 0.1, 0.22, 0.28, 0.08, 0.06, 0.07], "other_optical_frequencies_cm-1": [58, 72, 83, 92, 101, 110, 126, 145, 165, 172, 193, 219, 238, 312, 337, 397, 405, 414, 452, 543, 719, 784, 806, 848], "highest_polar_longitudinal_frequency_cm-1": 871}, "structure": {"cell": {"a": 6.257, "b": 7.193, "c": 7.257, "alpha": 106.93, "beta": 103.16, "gamma": 108.85}, "sites": [["Ba", "2i", 0.1871, 0.3371, 0.1311], ["Bi", "2i", 0.3872, 0.9521, 0.7444], ["As", "2i", 0.1777, 0.3537, 0.6523], ["O", "2i", 0.0229, 0.6374, 0.2312], ["O", "2i", 0.0423, 0.178, 0.4032], ["O", "2i", 0.2746, 0.9672, 0.9954], ["O", "2i", 0.3414, 0.5939, 0.6507], ["O", "2i", 0.3867, 0.294, 0.7913]], "relaxed_in": "r²SCAN", "starting_structure": "a guess, made by putting other elements into another crystal's structure, and relaxing or resizing it with learned potentials"}, "ground_state": {"method": "r²SCAN", "program": "dft", "energy_above_hull_meV_per_atom": 2, "magnetic_order": "none"}, "notes_on_the_results": {"notes": ["Of the 9.07 that the ions add to the mean permittivity, 1.98 comes from the vibration at 144 cm⁻¹ (kinetic energy 37% O, 29% Ba and 29% As), 1.92 from that at 122 cm⁻¹ (38% O, 31% As, 16% Bi and 15% Ba) and 0.80 from that at 118 cm⁻¹ (48% Ba, 26% O and 21% Bi). The lowest vibration that adds 0.1 or more is at 71 cm⁻¹ (46% Bi, 41% Ba and 10% O), and adds 0.52. The polar vibrations' mean frequency, weighted by what each adds and taken over inverse squares, is 136 cm⁻¹.", "The lowest optical vibration's kinetic energy is 66% Ba, 14% Bi and 11% O, and the highest one's 83% O and 16% As.", "The structure's symmetry forbids piezoelectricity.", "The remaining notes are on the crystal's structure and ground state.", "Without spin–orbit coupling, a wide gap in r²SCAN of an oxide of Bi is typically within about 10% of the measured edge of absorption."]}, "run_times": {"this_property": ["r²SCAN DFPT Γ-point phonons, permittivity and Born charges with their ground state (16 atoms, 36 k-points, further k-points of its own for the field's response): 98 s on 16 vCPUs (Intel Xeon)."]}}